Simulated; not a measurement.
{"formula": "ScMgPd4Ga2", "space_group": "P4/mmm", "property": "orbital make-up of the electronic states", "method": {"name": "r²SCAN, with Löwdin's projections of the states", "program": "our DFT code", "known_error": "In our tests on 61 crystals, our DFT code and VASP agreed within 0.05 eV on a centre and 1 point on a share nine times in ten, but another choice of orbitals often changes a share by 10 to 60% of itself, and typically moves a centre by 0.1 eV, or by 0.3 for an early metal's d and 0.7 for a metal's p."}, "notes": ["Our DFT code projects the states on free atoms' orbitals, made orthogonal by Löwdin's method, and our own script averages over energy, so counts and shares are approximate.", "A shell's centre is the mean energy of the middle 80% of its filled states, over all its element's atoms, and its marks are the means around their 10% and 90% points. Its count includes its share of the bonds, so a formally empty shell has one too.", "Energies are from the Fermi level, and states are counted down to −12 eV, or −17 for Sc 3d, Ga 4s and Ga 4p. A shell may have gaps between its marks, so its centre is a mean and needn't be a level. Weight in a distant band can pull a mark far out, and the centre too.", "Densities of states are of both spins, and are converged to about 5%, except beside narrow peaks and in dips. Those at the Fermi level are averaged over about 0.1 eV, so beside a steep edge they take in its tail.", "The rest of the states lies in shells that aren't named, such as most elements' outer s, or in no orbital, as between the atoms. Most metals' empty p shells aren't projected on, so their neighbours' counts and shares take in part of that weight.", "The d shell of Sc is wide enough to take in part of the neighbours' states, so its weight in the filled states and at the Fermi level can be too high."], "structure": {"cell": {"a": 4.473, "c": 6.166}, "sites": [["Sc", "1a", 0, 0, 0], ["Mg", "1d", 0.5, 0.5, 0.5], ["Pd", "4i", 0, 0.5, 0.2547], ["Ga", "1b", 0, 0, 0.5], ["Ga", "1c", 0.5, 0.5, 0]], "relaxed_in": "r²SCAN", "starting_structure": "a calculated one from the Open Quantum Materials Database"}, "values": {"filled_shells": {"Sc 3d": {"electrons_per_atom": 1.7, "centre_eV": -2.98, "lower_mark_eV": -6.0, "upper_mark_eV": -0.3}, "Pd 4d": {"electrons_per_atom": 9.4, "centre_eV": -3.56, "lower_mark_eV": -4.9, "upper_mark_eV": -2.2}, "Ga 4s": {"electrons_per_atom": 1.2, "centre_eV": -7.06, "lower_mark_eV": -8.7, "upper_mark_eV": -1.9}, "Ga 4p": {"electrons_per_atom": 2.5, "centre_eV": -3.32, "lower_mark_eV": -5.7, "upper_mark_eV": -0.4}}, "states_at_the_fermi_level_per_eV_per_atom": 0.47, "mean_states_per_eV_per_atom_in_ranges_from_the_fermi_level": {"−1.5 to 0 eV": 0.36, "−0.3 to 0 eV": 0.47, "0 to 0.3 eV": 0.45, "0 to 1.5 eV": 0.38}, "shares_at_the_fermi_level_percent": {"Ga 4p": 34, "Pd 4d": 30, "Sc 3d": 17, "Ga 4s": 4, "the rest": 15}, "states_at_the_fermi_level_per_eV_per_atom_of_its_element": {"Sc 3d": 0.62, "Pd 4d": 0.28, "Ga 4s": 0.076, "Ga 4p": 0.63}}, "ground_state": {"method": "r²SCAN", "program": "our DFT code", "energy_above_hull_meV_per_atom": 11, "magnetic_order": "none"}, "notes_on_the_results": {"notes": ["Within 1.5 eV of the Fermi level the density of states, per eV and atom and averaged over about 0.1 eV, is highest (0.52) at −0.70 eV. Within 1.5 eV of the Fermi level it is lowest (0.16) at −1.30 eV."]}, "run_times": {"this_property": ["Our DFT code, r²SCAN single point with density of states (8 atoms, 384 k-points, 2,475-point k-mesh for the density of states): 16 s on 16 vCPUs (AMD EPYC)."]}}